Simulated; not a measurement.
{"property": "capture of carriers at a defect's level", "host": "cubic BN", "formula": "BN", "space_group": "F-43m", "defect": "an interstitial B", "symbol": "B_i", "level": "(+2/+1)", "series": ["Capture at the levels of B_i in cubic BN", "Capture at the (+2/+1) level of B_i in cubic BN, alone and with a neighbouring defect", "Capture at the (+2/+1) level of interstitials in cubic BN", "Capture at the (+2/+1) level of interstitial B, in several hosts"], "method": "Every value is calculated by DFT, and not measured, in our plane-wave PAW DFT code. Each is under its method's name: the screened hybrid HSE06; DD-r²SCAN, which is r²SCAN with a share of 1/ε∞ = 0.224 of unscreened exact exchange; the middle-range hybrid HISS; or plain r²SCAN, whose gap is too narrow. The cell has 216 sites, on r²SCAN's lattice, with one mean-value k-point and smooth cutoffs centred on 480 eV (HSE06 and HISS) and 510 eV (DD-r²SCAN and r²SCAN). Each charge's start came from a search of many sites, shapes and spins in r²SCAN and HSE06. HSE06 relaxed those starts. To find two states that a downhill path joins, one charge's structure is then given the other charge and relaxed. Each method relaxed both states at those spins, and followed each along the line through the minima, with closed shells kept unpolarised. Lower electronic states were searched for at both minima's structures, and not at the other points. The points take a looser SCF tolerance than the default, which moved a test's energy by under 0.2 meV. Where the carrier leaves its orbital on the defect, the difference of the two curves is extended as a straight line. Levels have Kumagai and Oba's correction (Phys. Rev. B 89, 195205), and count from that method's own band edges. The ions beyond the cell are added, as a second vibration that a point charge displaces, to the relaxation energies, Huang–Rhys factors, light, barriers and cross-sections. Cross-sections follow Alkauskas, Yan and Van de Walle (Phys. Rev. B 90, 075202), on each method's anharmonic curves. All take HSE06's electron–phonon coupling with the bands within 26 meV of the edge, uncorrected for the cell's charge, and a point charge's Sommerfeld factor at HSE06's harmonic mean mass. That analysis is by our own code. There is no spin–orbit coupling, dispersion term, vibrational entropy or narrowing of the gap by vibrations.", "lab_check": {"result": "This kind missed most of the marks that were set before it was compared with measurements. Only its levels passed. The figures are HSE06's, mostly for Si, Ge and GaN, and no gate oxide or silicon nitride was checked.", "levels": "Passed in HSE06 and DD-r²SCAN, and missed in the other two. 55 of 57 were found, and missed by 0.13 eV on average (10% of the gap), and by up to 0.67. DD-r²SCAN's missed by 0.13, HISS's by 0.18 and r²SCAN's by 0.28. Differences within a host missed by 0.14 eV, which is 90% of their mean size, though those over 0.2 eV had the right sign in 93% of pairs. The only three in oxides (Ga₂O₃ and ZnO) were all about 0.4 eV too shallow (34 to 71% of their depth). HSE06's gaps of GaN and AlN are 8% too narrow, and the other hybrids' 5 to 16% too wide. Oxides' gaps may be further off.", "relaxation_energies": "Missed. 20 were too large by 0.17 eV on average (53% of the measured mean), as an offset and not a factor, and the other hybrids' were larger still. In GaN about 0.07 eV of that comes from how the measured ones are defined. Changes within a host were good to 28%, and those over 0.1 eV had the right sign in 96% of pairs. Ten phonon energies were 37% too low, largely as they leave out the ions beyond the cell.", "light": "Missed. All 16 energies were too low, by 0.45 eV on average (17%; DD-r²SCAN's missed by 12% and HISS's by 11%) and by up to 1.3 in ZnO, though changes over 0.2 eV within a host all had the right sign. Ten widths in GaN were within 11% on average, but their order was unreliable.", "cross_sections": "Missed badly. 30 of 44 got a value. The 16 that release under three times their relaxation energy were off by a median factor of 10, and by up to 10⁵. The other 14 were off by a median factor of about 6,000, and by up to 10¹⁰ or more, nearly all too low, as were all 7 at attractive centres.", "barriers": "Missed. The cross-sections' own had a value for only 11, which missed by 0.02 eV on average, or as much as their size. Of the 16 classical barriers on the curves, 8 were under 0.1 eV, and the rest were 0.12 to 2.3 eV. So a high barrier or a small cross-section here doesn't show that the real capture is slow."}, "known_error": "A random sample, of 69 levels of 25 defects, was repeated in HSE06 in a cell about twice as large, at one k-point. In gaps over 2 eV the levels moved by 0.3% of the gap on average, the relaxation energies by 1.5% of their mean and the barriers by 5% of theirs. In narrower gaps those were 1.3%, 7% and 27%, the last mostly in a few cases. Cross-sections typically moved under twofold, but at worst by over 10⁵ (in Ge). By the later, fuller set of those repeats, about one in nine distances between the minima, and one in seven Huang–Rhys factors, moved by 10% or more. Searching 26 crossings in all coordinates changed their barriers by about 20% of their mean, and lowered 5 by over 0.1 eV. In a small cell, VASP's HSE06 repeated 172 sums of the two relaxation energies to 0.3% of their mean in the wider gaps, and to 0.5% in the narrower. In one more it ended in another electronic state, and was 55% higher. A barrier that rests on an extended curve is rough. Searching 47 defects again, with three times the random moves, found a state that was over 0.1 eV lower at 5 of their 154 stable charges (3%), all in oxides.", "definitions": "Q is the mass-weighted distance along the straight line from the higher charge's minimum (x = 0) to the lower's (x = 1). A charge's relaxation energy is its energy at the other's structure above its own minimum. Its phonon energy is from the cell's curvature along Q about that minimum, and its Huang–Rhys factor counts the phonons in its relaxation. A barrier on the curves is the least classical energy at which the two states meet, with the carrier at its band's edge. Tunnelling or a crossing off the line can make a real activation energy far lower, and a repulsive centre's field adds to it. Marcus's is (released − λ)²/4λ, for the mean relaxation energy λ, where the two are within twofold. A capture is inverted if it releases more than the final charge's relaxation energy. Light's energies are vertical ones, between the level and that band's edge. They're given where they lie in the gap and both charges keep the carrier on the defect, and don't show that it glows. A width is at half height, for a Gaussian. It takes one vibration along the line for all those in the cell, and so is narrower than they would give wherever soft and stiff ones both take part. A cross-section is for direct capture by many phonons alone, into one final structure, and is the coefficient over √(3kT/m), with the density-of-states mass. It leaves out capture through excited or hydrogen-like states, other vibrations, Auger capture and light, so a real one can be far larger. The carrier is taken to be in its band, though many oxides trap holes by themselves. A host's atom between the sites, with an empty site beside it, has sometimes just swung aside by about 1 Å, with its bonds whole. A small v is a vacancy.", "notes_with_values_in_HSE06_unless_they_name_another_method": ["Some of these results are doubtful; see the notes after them."], "band_gap_eV": {"HSE06": 5.79, "DD-r²SCAN": 6.68, "HISS": 6.65, "r²SCAN": 5.0}, "level_above_valence_band_eV": {"HSE06": 1.19, "DD-r²SCAN": 1.61, "HISS": 1.46, "r²SCAN": 0.73}, "distance_between_the_minima_u½Å": {"HSE06": 3.97, "DD-r²SCAN": 3.97, "HISS": 3.97, "r²SCAN": 3.97}, "longest_move_of_an_atom_Å": {"HSE06": 0.88, "DD-r²SCAN": 0.88, "HISS": 0.88, "r²SCAN": 0.89}, "part_of_each_relaxation_energy_from_ions_beyond_the_cell_eV": 0.15, "states": [{"charge": 2, "net_spin_μB": 1, "structure_in_HSE06": "One B lies between the sites, with 3 N at 1.48 Å and 3 B at 1.72 Å.", "relaxation_energy_eV": {"HSE06": 1.23, "DD-r²SCAN": 1.26, "HISS": 1.27, "r²SCAN": 1.13}, "phonon_energy_meV": {"HSE06": 89, "DD-r²SCAN": 90, "HISS": 92, "r²SCAN": 87}, "Huang_Rhys_factor": {"HSE06": 13.0, "DD-r²SCAN": 13.0, "HISS": 13.0, "r²SCAN": 12.0}}, {"charge": 1, "net_spin_μB": 0, "structure_in_HSE06": "One B lies 0.72 Å from a 4-fold site of B, with 1 B at 1.43 Å and 2 N at 1.43 Å. Of the host's other atoms, these have drawn apart: N–B from 1.56 to 2.29 Å and N–B from 1.56 to 2.29 Å.", "relaxation_energy_eV": {"HSE06": 2.65, "DD-r²SCAN": 2.88, "HISS": 3.09, "r²SCAN": 2.59}, "phonon_energy_meV": {"HSE06": 92, "DD-r²SCAN": 93, "HISS": 94, "r²SCAN": 91}, "Huang_Rhys_factor": {"HSE06": 28.0, "DD-r²SCAN": 30.0, "HISS": 32.0, "r²SCAN": 28.0}}], "electron_capture": {"reaction": "B_i(+2) + e⁻ → B_i(+1)", "centre": "attractive", "energy_released_eV": {"HSE06": 4.6, "DD-r²SCAN": 5.07, "HISS": 5.19, "r²SCAN": 4.27}, "barrier_on_the_curves_eV": {"HSE06": "not found, as the level stops moving", "DD-r²SCAN": "not found, as the level stops moving", "HISS": "not found, as the level stops moving", "r²SCAN": "not found, as the level stops moving"}, "emitted_light_eV": {"HSE06": 1.96, "DD-r²SCAN": 2.19, "HISS": 2.1, "r²SCAN": 1.68}, "absorbed_light_that_frees_the_carrier_eV": {"DD-r²SCAN": 6.33, "HISS": 6.46}, "no_cross_section": "The curves give none."}, "hole_capture": {"reaction": "B_i(+1) + h⁺ → B_i(+2)", "centre": "repulsive", "energy_released_eV": {"HSE06": 1.19, "DD-r²SCAN": 1.61, "HISS": 1.46, "r²SCAN": 0.73}, "barrier_on_the_curves_eV": {"HSE06": 0.0, "HISS": 0.03}, "emitted_light_eV": {"DD-r²SCAN": 0.35, "HISS": 0.19}, "absorbed_light_that_frees_the_carrier_eV": {"HSE06": 3.83, "DD-r²SCAN": 4.49, "HISS": 4.56, "r²SCAN": 3.32}, "direct_multiphonon_cross_section_at_300_K_cm²": {"HSE06": 2e-17, "DD-r²SCAN": 4.5e-18, "HISS": 1.1e-17, "r²SCAN": 1.2e-18}, "its_range_among_the_hybrids_in_decades": 0.6, "in_HSE06": {"coupling_eV_per_u½Å": 0.027, "coupling_taken_at": "B_i(+2)", "Sommerfeld_factor_at_300_K": 0.00086, "coefficient_at_300_K_cm³_per_s": 2.4e-10, "cross_section_cm²": {"150 K": 2.5e-18, "450 K": 5.2e-17}, "its_activation_energy_near_300_K_eV": 0.07}}, "agreement_between_methods": {"the_level_lies": {"in the gap's lower half": "HSE06, DD-r²SCAN, HISS and r²SCAN"}, "the_electron's_capture_is": {"inverted": "HSE06, DD-r²SCAN, HISS and r²SCAN"}, "the_hole's_capture_is": {"not inverted": "HSE06 and r²SCAN", "inverted": "DD-r²SCAN and HISS"}, "range_of_λ_among_the_hybrids_as_percent_of_its_mean": 12}, "atoms_in_HSE06": {"orbital_that_takes_the_carrier": "By Löwdin's projections at x = 0.5 and one k-point, which can make like atoms differ, it has 33% on B1 (mostly p), 19% on B2 (mostly p), 10% on N2 (mostly p) and 10% on N1 (mostly p), and 1% on the half of the atoms that is furthest from the defect.", "bonds_and_near_distances_that_change_most_Å_from_+2_to_+1": ["N3–B1 1.482 → 2.421", "B2–N2 1.711 → 2.291", "B2–N1 1.711 → 2.291", "B3–B1 1.722 → 2.214", "B4–B1 1.722 → 2.213", "B2–B1 1.722 → 1.432"], "columns": "atom | place at x = 0, in Å from the defect's middle | move to x = 1, in Å | moments at x = 0 and 1, in μB", "nearest_atoms": ["B1 | 0.00 0.00 0.00 | -0.71 -0.38 0.38 | 0.33 0.00", "N1 | -0.49 0.49 1.31 | 0.19 0.10 0.03 | 0.07 0.00", "N2 | -0.49 -1.31 -0.49 | 0.19 -0.04 -0.10 | 0.07 0.00", "N3 | 1.31 0.49 -0.49 | 0.03 0.05 -0.05 | 0.07 0.00", "B2 | -1.63 -0.39 0.39 | -0.51 0.01 -0.01 | 0.04 0.00", "B3 | 0.39 1.63 0.39 | 0.10 -0.14 -0.01 | 0.04 0.00", "B4 | 0.39 -0.39 -1.63 | 0.10 0.01 0.14 | 0.04 0.00", "N4 | -2.38 0.53 -0.53 | -0.17 0.06 -0.06 | 0.03 0.00", "N5 | -2.36 -1.29 1.29 | -0.18 -0.05 0.05 | 0.00 0.00"]}, "curves_in_HSE06": {"columns": "x | Q in u½Å | the cell's energy in eV above its own minimum, of B_i(+2) | of B_i(+1). Brackets mark a point that the curve leaves out, as one charge's electrons are changing their state there or before it, and a dash one that wasn't obtained.", "points": ["-0.34 | -1.33 | 2.652 | 5.110", "-0.26 | -1.04 | 1.441 | 3.924", "-0.18 | -0.73 | 0.632 | 3.126", "-0.12 | -0.46 | 0.223 | 2.721", "0.00 | 0.00 | 0.000 | 2.496", "0.12 | 0.50 | 0.183 | 2.647", "0.25 | 0.99 | 0.585 | 2.933", "0.38 | 1.49 | 0.968 | 3.045", "0.50 | 1.98 | 1.080 | 2.682", "0.62 | 2.48 | 0.952 | 1.845", "0.75 | 2.98 | 0.816 | 0.925", "0.88 | 3.47 | 0.826 | 0.249", "1.00 | 3.97 | 1.077 | 0.000", "1.09 | 4.35 | 1.470 | 0.153", "1.19 | 4.71 | 2.045 | 0.598", "1.29 | 5.11 | 2.881 | 1.386", "1.40 | 5.56 | 4.041 | 2.569"]}, "host_crystal": {"primitive_cell_Å": ["1.8049 -1.8049 0.0000", "-1.8049 0.0000 -1.8049", "1.8049 1.8049 0.0000"], "supercell_matrix": [[-3, 0, 3], [-3, 0, -3], [-3, -6, -3]], "nearest_image_Å": 10.8, "means_over_directions_in_r²SCAN": {"optical_permittivity": 4.46, "static_permittivity": 6.93, "mean_longitudinal_optical_phonon_meV": 161}, "masses_of_one_band_and_valley_in_HSE06": {"electron": {"density_of_states": 0.41, "harmonic_mean": 0.37}, "hole": {"density_of_states": 1.0, "harmonic_mean": 0.49}}}, "notes_on_the_results": {"notes_with_values_in_HSE06_unless_they_name_another_method": ["B_i(+2) is never the lowest charge (a negative U), by at least 0.91 eV: +3 and +1 are equal at 2.10 eV from the valence band's edge.", "When the lowest B_i(+1) was given a hole, it relaxed to a state 0.36 eV above the lowest B_i(+2).", "In HSE06, DD-r²SCAN, HISS and r²SCAN the level stops moving along the line before it reaches the conduction band. An excited state, which an extended curve may follow, or other motions could still take it there, so this doesn't show that electrons are captured slowly.", "In HSE06, DD-r²SCAN, HISS and r²SCAN a curve has a hump between the minima, so the straight line is a poor path, and its barriers, phonon energies and cross-sections may be far off."]}, "run_times": ["HSE06 relaxation and search for lower electronic states in our DFT code, 4 runs (217 atoms): 15 to 21 s each on one H100.", "HSE06 in our DFT code: both charges' relaxations, the points of both curves, and the searches for lower electronic states (217 atoms): 128 s on one H100.", "HSE06 relaxation of the perfect supercell, and band edges in the primitive cell, in our DFT code (216 atoms): 10 s on one H100.", "HSE06 electron–phonon couplings with the band edges in our DFT code (217 atoms): 81 s on one H100.", "DD-r²SCAN in our DFT code: both charges' relaxations, the points of both curves, and the searches for lower electronic states (217 atoms): 158 s on one H100.", "DD-r²SCAN relaxation of the perfect supercell, and band edges in the primitive cell, in our DFT code (216 atoms): 12 s on one H100.", "HISS in our DFT code: both charges' relaxations, the points of both curves, and the searches for lower electronic states (217 atoms): 165 s on one H100.", "HISS relaxation of the perfect supercell, and band edges in the primitive cell, in our DFT code (216 atoms): 22 s on one H100.", "r²SCAN in our DFT code: both charges' relaxations, the points of both curves, and the searches for lower electronic states (217 atoms): 515 s on 32 vCPUs (AMD EPYC 9755).", "r²SCAN relaxation of the perfect supercell, and band edges in the primitive cell, in our DFT code (216 atoms): 12 s on 32 vCPUs (AMD EPYC 9755)."]}